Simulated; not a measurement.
{"formula": "CoFeSb4O12", "space_group": "Cmmm", "property": "magnetocrystalline anisotropy and orbital moments", "method": {"name": "r²SCAN with spin–orbit coupling, by second variation with a local stand-in for r²SCAN's exchange–correlation kernel in the spins' response", "program": "dft", "known_error": "On insulators with first-row d³ or high-spin d⁵ ions in our tests, it missed the measured anisotropy by up to 0.35 meV per magnetic atom."}, "notes": ["These values belong to the calculated collinear order, which may well not be the real one, and another order would have others.", "The finest k-mesh has 768 points, with 221 empty bands and a smearing of 0.1 eV.", "An element's sites are numbered as they come in the structure.", "The remaining notes are on the crystal's structure and ground state.", "In our tests on oxides, the gap in r²SCAN with a U missed measured ones by 0.5 eV on average, and was about as often too wide as too narrow.", "r²SCAN+U can choose the wrong magnetic order, or give one to a crystal that really has none."], "caution": "Some of these results are doubtful; see the notes after them.", "values": {"anisotropy_constant_MJ_per_m3": null}, "structure": {"cell": {"a": 6.613, "b": 6.622, "c": 9.358}, "sites": [["Co", "2a", 0, 0, 0], ["Fe", "2c", 0.5, 0, 0.5], ["Sb", "4k", 0, 0, 0.3315], ["Sb", "4l", 0, 0.5, 0.167], ["O", "4g", 0.3104, 0, 0], ["O", "4j", 0, 0.188, 0.5], ["O", "8n", 0, 0.1992, 0.1731], ["O", "8o", 0.3003, 0, 0.3251]], "relaxed_in": "r²SCAN+U (U = 2.3 eV on Co and 2.5 eV on Fe)", "starting_structure": "a guess, made by putting other elements into another crystal's structure, and relaxing or resizing it with learned potentials"}, "ground_state": {"method": "r²SCAN+U", "program": "dft", "energy_above_hull_meV_per_atom": 0, "magnetic_order": "antiferromagnetic"}, "notes_on_the_results": {"notes": ["None of the figures below is given as a value, since r²SCAN loses the gap that the crystal has in its ground state.", "Spin–orbit coupling is added to the collinear state by second variation. In r²SCAN the spin moments within atomic spheres are Co ±2.57, Fe ±3.54, O1 ±0.04, O2 ±0.04, O3 ±0.04, O4 ±0.04 μB. This calculation leaves out the U, so its moments and gap differ from the ground state's. The magnetic atoms are taken to be those of Co and Fe.", "The easiest direction comes out as [0.07 1 0]. Spins along [1 −0.07 0] cost 0.273 meV per magnetic atom more, and along c, the hardest, 0.696. The barrier between the first two is K = 0.43 MJ/m³, to within about 0.02 from the k-points and their smearing. The order has less symmetry than the crystal, and this is for the domain whose spins are reversed by the shortest step along [1 −1 0] and kept by that along [110].", "Orbital moments within atomic spheres, in second variation, with the spins along [0.07 1 0] and then along [1 −0.07 0], and positive where parallel to the atom's spin: Co 0.073 and 0.092; Fe 0.049 and 0.025 μB.", "In the calculated order, spins are opposed in half of the Co–Co pairs at 4.68 Å and in half of the Fe–Fe pairs at 4.68 Å. The real crystal's pattern can be another.", "The remaining notes are on the crystal's structure and ground state.", "The ground state's band edges weren't searched for again with spin–orbit coupling, so its gap with that may be too wide."]}, "run_times": {"this_property": ["r²SCAN single point with force-theorem magnetic anisotropy, 3 runs (36 atoms, spin-polarised): from 2.2 min (32 k-points) to 22 min (96 k-points, 768-point k-mesh for the non-self-consistent bands) on 16 vCPUs (AMD EPYC), summing to 29 min.", "pymatgen, Ewald sums of magnetic dipoles: 2 s on 4 vCPUs (AMD EPYC).", "Together these used 7.8 vCPU-hours."]}}